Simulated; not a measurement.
{"formula": "KTl2Cl4", "space_group": "C2/m", "property": "electric field gradients and quadrupole couplings", "method": {"name": "r²SCAN+rVV10", "program": "dft", "known_error": "In our tests on 74 crystals, 83 quadrupole couplings of various elements lay typically 10% from the measured ones, and within 25% four times in five, though small ones can be far off."}, "notes": ["The gradients are for atoms at rest. Vzz is the tensor's principal value of largest size. A coupling is the size of eQVzz/h, for the isotope's tabulated quadrupole moment Q (Stone, IAEA, INDC(NDS)-0833, 2021). A site's number counts its element's sites in the structure's order.", "Spin–orbit coupling is left out, which can move the gradients at and beside Tl. In our tests it moved some heavy elements' by next to nothing, and Bi's in Bi₂Se₃ by over half.", "We haven't compared a gradient at Tl1, Tl2 and Tl3 with measurement, so the known error doesn't cover it.", "The remaining notes are on the crystal's structure and ground state.", "The gap of a halide in r²SCAN+rVV10 is typically 25 to 35% too narrow, by our tests."], "caution": "Some of these results are doubtful; see the notes after them.", "values": {"sites": {"K": {"Vzz_1e21_V_per_m2": -1.69, "asymmetry": 0.16, "isotope": "39K", "quadrupole_coupling_size_MHz": 2.46, "highest_NQR_line_MHz": 1.24}, "Tl1": {"Vzz_1e21_V_per_m2": -17.5, "asymmetry": 0.72}, "Tl2": {"Vzz_1e21_V_per_m2": 6.36, "asymmetry": 0.09}, "Tl3": {"Vzz_1e21_V_per_m2": 14.1, "asymmetry": 0.82}, "Cl1": {"Vzz_1e21_V_per_m2": 13.1, "asymmetry": 0.13, "Vzz_axis": "towards a neighbouring Tl", "isotope": "35Cl", "quadrupole_coupling_size_MHz": 25.8, "highest_NQR_line_MHz": 12.9}, "Cl2": {"Vzz_1e21_V_per_m2": -1.83, "asymmetry": 0.6, "Vzz_axis": "along c (towards a neighbouring K)", "isotope": "35Cl", "quadrupole_coupling_size_MHz": 3.62, "highest_NQR_line_MHz": 1.91}, "Cl3": {"Vzz_1e21_V_per_m2": 12.5, "asymmetry": 0.11, "Vzz_axis": "towards a neighbouring Tl", "isotope": "35Cl", "quadrupole_coupling_size_MHz": 24.7, "highest_NQR_line_MHz": 12.4}}}, "structure": {"cell": {"a": 12.322, "b": 9.885, "c": 9.467, "beta": 129.09}, "sites": [["K", "4i", 0.3649, 0, 0.5786], ["Tl", "2a", 0, 0, 0], ["Tl", "2c", 0, 0, 0.5], ["Tl", "4e", 0.25, 0.25, 0], ["Cl", "4i", 0.2602, 0, 0.7945], ["Cl", "4i", 0.3192, 0, 0.2341], ["Cl", "8j", 0.0631, 0.1769, 0.3531]], "relaxed_in": "r²SCAN+rVV10", "starting_structure": "a calculated one from the Alexandria database"}, "ground_state": {"method": "r²SCAN+rVV10", "program": "dft", "energy_above_hull_meV_per_atom": 67, "magnetic_order": "none"}, "notes_on_the_results": {"notes": ["By Löwdin's projections, Cl1's p orbital along the axis of Vzz holds 1.68 electrons, and the two across it 1.89 each on average; Cl2's p orbital along the axis of Vzz holds 1.89 electrons, and the two across it 1.85 each on average; Cl3's p orbital along the axis of Vzz holds 1.69 electrons, and the two across it 1.90 each on average. These counts move charge from anions to cations, so they compare only between sites with like neighbours, and to about 0.03 electron. In our tests such counts followed large changes of a gradient, but not always those of about 10%.", "Where the asymmetry is near 1, Vzz's sign and axis say little."]}, "run_times": {"this_property": ["r²SCAN+rVV10 single point with electric field gradients (14 atoms, 100 k-points): 15 s on 16 vCPUs (Intel Xeon).", "r²SCAN+rVV10 single point (14 atoms, 100 k-points): 28 s on 16 vCPUs (Intel Xeon).", "Together these used 11 vCPU-minutes."]}}